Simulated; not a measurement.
{"formula": "Ba(OH)2·H2O", "space_group": "Pmc2_1", "property": "second-order optical susceptibility", "method": {"name": "r²SCAN perturbation theory to third order, for the electrons at low frequency with the ions held, on the structure from r²SCAN+rVV10", "program": "The DFT code, with our own scripts for the figures over directions", "known_error": "In our tests on 17 crystals with gaps over 1.5 eV in r²SCAN, a main entry was typically 15% from the one measured with infrared light and at worst 3 times it, in NaNO₂, and small entries were far rougher."}, "notes": ["The response has local fields but no excitons, and keeps r²SCAN's own gap, which is about 5.0 eV on its k-mesh, though a mesh can miss the band edges.", "d is half of χ⁽²⁾, in Voigt's notation with x, y and z along a, b and c. Symmetry, and Kleinman's at low frequency, gives the entries that aren't listed, and all change sign in the inverted crystal.", "A powder's d is Kurtz and Perry's root mean square over orientations, which ignores phase matching. The largest d is a size, without its sign.", "Miller's ratio is the powder's d over the cube of the mean linear susceptibility.", "The groups that contain hydrogen are held in one orientation here. In a real crystal such groups often turn or are disordered, which can average their share of the effect away.", "The remaining notes are on the crystal's structure and ground state.", "The gap in r²SCAN+rVV10 is typically 20 to 30% too narrow, by our tests."], "values": {"powder_d_pm_per_V": 0.61, "largest_d_with_pump_and_harmonic_polarised_alike_pm_per_V": 0.96, "light_polarised_for_that_d": "at θ = 51° from z and φ = 90° from x", "d_pm_per_V": {"d32": 0.76, "d33": 0.36, "d31": 0.27}, "refractive_indices_for_light_polarised": {"along a": 1.687, "along b": 1.647, "along c": 1.623}, "miller_ratio_pm_per_V": 0.117}, "structure": {"cell": {"a": 3.914, "b": 6.259, "c": 6.77}, "sites": [["Ba", "2a", 0, 0.1503, 0], ["O", "2a", 0, 0.2925, 0.3934], ["O", "2b", 0.5, 0.0613, 0.7176], ["O", "2b", 0.5, 0.4717, 0.0336], ["H", "2b", 0.5, 0.1916, 0.6407], ["H", "2b", 0.5, 0.4843, 0.1759], ["H", "4c", 0.2004, 0.3732, 0.448]], "relaxed_in": "r²SCAN+rVV10", "starting_structure": "a calculated one from the Materials Project"}, "ground_state": {"method": "r²SCAN+rVV10", "program": "dft", "energy_above_hull_meV_per_atom": 0, "magnetic_order": "none"}, "run_times": {"this_property": ["r²SCAN DFPT Raman tensors and χ⁽²⁾ with their ground state (16 atoms, 36 k-points, 96-point k-mesh for the density and further k-points of its own for the field's response): 20 s on 16 vCPUs (AMD EPYC)."]}}